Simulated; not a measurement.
{"formula": "Ti3Ir", "space_group": "Pm-3n", "property": "relaxed structure and ground state", "method": {"name": "r²SCAN0", "program": "dft", "in_general": "The crystal is relaxed with density functional theory in a plane-wave PAW code, using r²SCAN0, a hybrid of r²SCAN with a quarter of exact exchange, with spin. DFT starts from a learned potential's guess (PET-MAD or PET-OMat) where that lies near the starting structure, and from the starting structure too where the guess goes far. A few collinear magnetic orders are tried wherever a moment survives, and the relaxation keeps the starting symmetry unless such an order lowers it. All this is at 0 K, for perfectly ordered crystals, without zero-point energy, spin–orbit coupling, a Hubbard U or long-range dispersion forces. Here r²SCAN relaxes each crystal first and searches its magnetic orders. r²SCAN0 then relaxes it again on a coarser k-mesh, and its energy is corrected to the usual mesh by the change that r²SCAN shows between the two. In HSE06, where we tested it, that leaves an error of about 2 meV per atom in an insulator, and up to 20 in a metal. Where both functionals give a crystal no moments and a gap of over 0.15 eV, and r²SCAN shows that the coarser mesh displaces its structure, that is corrected in the same way.", "caveats": ["In a magnetic alloy or element, r²SCAN0 has several states of the d orbitals, and one of lower symmetry may lie below this one. In our tests in HSE06 one did in four of eight such metals, by 0.04 to 0.21 eV per atom."]}, "notes": ["r²SCAN0 began from r²SCAN's result, and ran on a coarser k-mesh. Its energy is corrected to the usual mesh by the change that r²SCAN shows between the two, which in a metal leaves it uncertain by 5 to 20 meV per atom."], "caution": "Some of these results are doubtful; see the notes after them.", "structure": {"cell": {"a": 4.983}, "sites": [["Ti", "6c", 0.25, 0, 0.5], ["Ir", "2a", 0, 0, 0]], "relaxed_in": "r²SCAN0", "starting_structure": "a measured one from the Crystallography Open Database", "before_relaxation": {"space_group": "Pm-3n", "cell": {"a": 5.009}, "sites": [["Ti", "6c", 0.25, 0, 0.5], ["Ir", "2a", 0, 0, 0]]}}, "values": {"volume_Å3_per_atom": 15.47, "density_g_per_cm3": 9.01, "formation_energy_eV_per_atom": -0.656, "band_gap_eV": 0.0, "magnetic_order": "ferromagnetic", "net_spin_moment_μB_per_formula_unit": 1.15, "largest_atomic_spin_moment_μB": 0.31}, "measured": ["Measured at an unlisted temperature: a = 5.009 Å (Eremenko et al., Soviet Powder Metallurgy and Metal Ceramics 5, 487, 1966; COD 1537950). The relaxed volume is 1.6% smaller."], "notes_on_the_results": {"notes": ["Relaxed Ti₃Ir: space group Pm-3n, 8 atoms in the primitive cell, 15.47 Å³ per atom, 9.01 g/cm³", "Neighbours: Ti has 10 Ti (2 at 2.49 and 8 at 3.05 Å) and 4 Ir at 2.79 Å. Ir has 12 Ti at 2.79 Å [icosahedron].", "Formation energy: −0.656 eV per atom, from ω-Ti (space group P6/mmm, ferrimagnetic in the lowest state that our search found in r²SCAN0, unlike the real metal; r²SCAN0 puts this form 99 meV per atom lower than hcp Ti) and fcc Ir (space group Fm-3m).", "Magnetism: ferromagnetic, with a net moment of 1.15 μB per formula unit (μ₀M = 0.217 T). The moments within atomic spheres, whose radii are about 0.4 of each atom's shortest bond and so grow with it, are Ti 0.31, Ir −0.09 μB. r²SCAN puts a state with other moments lower, but this is the lowest that r²SCAN0 reached. In r²SCAN itself, the best order with opposed spins lies 4.1 meV per Ti below parallel spins.", "A second start, with a U on the open shells, didn't converge in at least one of the states that were compared. So a lower state may have been missed, which can lie 0.2 eV per atom below this one. In a magnetic alloy or element, r²SCAN0 has several states of the d orbitals, and one of lower symmetry may lie below this one. In our tests in HSE06 one did in four of eight such metals, by 0.04 to 0.21 eV per atom.", "r²SCAN had relaxed the crystal to 15.66 Å³ per atom.", "Band gap (r²SCAN0): none, so it is a metal."]}, "run_times": {"this_calculation": ["r²SCAN single point, 10 runs (8 atoms): from 3 s (256 k-points, light settings) to 41 s (686 k-points, spin-polarised) on 4 vCPUs (AMD EPYC), summing to 2.0 min.", "r²SCAN single point (16 atoms, 128 k-points, spin-polarised, light settings): 9 s on 16 vCPUs (AMD EPYC).", "r²SCAN relaxation (8 atoms, 500 k-points, spin-polarised, 4 steps): 6 s on 16 vCPUs (AMD EPYC).", "r²SCAN single point, 6 runs (spin-polarised, light settings): from 35 s (8 atoms, 256 k-points) to 69 s (16 atoms, 128 k-points) on 4 vCPUs (AMD EPYC), summing to 4.9 min.", "r²SCAN single point (16 atoms, 128 k-points, spin-polarised, light settings): 16 s on 16 vCPUs (AMD EPYC).", "r²SCAN0 single point, 3 runs (8 atoms, 5×5×5 k-mesh, spin-polarised): 1.9 to 2.8 min each on 16 vCPUs, summing to 7.0 min.", "r²SCAN0 single point, with its SCF unconverged, 2 runs (8 atoms, 5×5×5 k-mesh, spin-polarised): 56 to 97 s each on 16 vCPUs (Intel Xeon).", "r²SCAN0 relaxation, 2 runs (8 atoms, 5×5×5 k-mesh, spin-polarised): 3.7 min (4 steps) and 5.7 min (6 steps) on 16 vCPUs.", "Together these used 5.7 vCPU-hours."]}}